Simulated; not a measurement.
{"formula": "Sr3BCNCl2", "space_group": "Pnma", "property": "Bader charges", "method": {"name": "r²SCAN, with Bader's analysis of the density", "program": "our DFT code", "known_error": "In our tests on over 100 crystals, our DFT code's and VASP's mean charges of an element differed by 0.01 e in the median, and by about 0.3 e at most, in perchlorates, where our DFT code's match a calculation with all the electrons."}, "notes": ["A Bader charge is not an oxidation state: in a salt it's usually smaller, and in an alloy it also counts how the atoms share the space.", "Our own script averages the atoms' charges, and gives any maximum of the density on a bond between two like atoms of a non-metal or metalloid to those atoms.", "The remaining notes are on the crystal's structure and ground state.", "The gap in r²SCAN is typically 20 to 30% too narrow, by our tests."], "values": {"mean_charges_e": {"Sr": 1.53, "B": 1.81, "C": -2.51, "N": -2.19, "Cl": -0.85}, "mean_basin_volumes_Å3": {"Sr": 18.8, "B": 5.5, "C": 25.2, "N": 23.3, "Cl": 31.6}}, "structure": {"cell": {"a": 14.617, "b": 4.073, "c": 11.674}, "sites": [["Sr", "4c", 0.1111, 0.25, 0.1325], ["Sr", "4c", 0.3241, 0.25, 0.3016], ["Sr", "4c", 0.3573, 0.25, 0.9381], ["B", "4c", 0.2557, 0.25, 0.6089], ["C", "4c", 0.2849, 0.25, 0.7265], ["N", "4c", 0.2426, 0.25, 0.4935], ["Cl", "4c", -0.0028, 0.25, 0.3603], ["Cl", "4c", 0.0435, 0.25, 0.8915]], "relaxed_in": "r²SCAN", "starting_structure": "a calculated one from the Materials Project"}, "ground_state": {"method": "r²SCAN", "program": "our DFT code", "energy_above_hull_meV_per_atom": 0, "magnetic_order": "none"}, "run_times": {"this_property": ["Our DFT code, r²SCAN single point with Bader charges (32 atoms, 56 k-points): 18 s on 16 vCPUs (AMD EPYC)."]}}